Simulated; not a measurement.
{"formula": "Mg2NiCr3S8", "space_group": "R-3m", "property": "electric field gradients and quadrupole couplings", "method": {"name": "r²SCAN", "program": "our DFT code", "known_error": "In our tests on 74 crystals, none a known magnet or with a U, 83 quadrupole couplings lay typically 10% from the measured ones, but small ones can be far off, and in four salts with nearly degenerate d orbitals Fe's Mössbauer splittings were mostly 1.6 to 3 times too large."}, "notes": ["The gradients are for atoms at rest. Vzz is the tensor's principal value of largest size. A coupling is the size of eQVzz/h, for the isotope's tabulated quadrupole moment Q (Stone, IAEA, INDC(NDS)-0833, 2021). A site's number counts its element's sites in the structure's order.", "The gradient at Ni is less sure than the known error says. In our repeats of gradients over 0.3 × 10²¹ V/m² that passed our other checks, our DFT code's and VASP's sizes differed by over a quarter at 17 of 48 sites of Ni and 12 of 44 of Ir, against 4% of all others.", "The gradients are those of the magnetic state, whose order, uneven filling of the orbitals or slight distortion can give a site a gradient or an asymmetry that the structure's symmetry forbids. Where it makes a site's atoms differ, the largest is given. An NQR line leaves out the hyperfine field of that order, which would split it.", "The remaining notes are on the crystal's structure and ground state.", "Without a U, r²SCAN can turn an insulating sulfide or selenide with moments into a metal, as r²SCAN did GaV₄S₈ in our tests, though most such metals had no gap in HSE06 either.", "r²SCAN can give a metal moments that are too large, or that the real one lacks, and can choose the wrong order."], "caution": "Some of these results are doubtful; see the notes after them.", "structure": {"cell": {"a": 7.156, "c": 17.491}, "sites": [["Mg", "6c", 0, 0, 0.3753], ["Ni", "3a", 0, 0, 0], ["Cr", "9d", 0.5, 0, 0.5], ["S", "6c", 0, 0, 0.2378], ["S", "18h", 0.1476, 0.8524, 0.0861]], "relaxed_in": "r²SCAN", "starting_structure": "a calculated one from the Materials Project"}, "values": {"sites": {"Mg": {"Vzz_1e21_V_per_m2": -0.03}, "Ni": {"Vzz_1e21_V_per_m2": -1.07, "asymmetry": 0.0, "isotope": "61Ni", "quadrupole_coupling_size_MHz": 4.18, "highest_NQR_line_MHz": 2.09}, "Cr": {"Vzz_1e21_V_per_m2": -1.19, "asymmetry": 0.3, "isotope": "53Cr", "quadrupole_coupling_size_MHz": 4.33, "highest_NQR_line_MHz": 2.2}, "S1": {"Vzz_1e21_V_per_m2": -0.94, "asymmetry": 0.0, "isotope": "33S", "quadrupole_coupling_size_MHz": 1.58, "highest_NQR_line_MHz": 0.788}, "S2": {"Vzz_1e21_V_per_m2": 4.98, "asymmetry": 0.17, "isotope": "33S", "quadrupole_coupling_size_MHz": 8.35, "highest_NQR_line_MHz": 4.19}}}, "ground_state": {"method": "r²SCAN", "program": "our DFT code", "energy_above_hull_meV_per_atom": 51, "magnetic_order": "ferrimagnetic"}, "notes_on_the_results": {"notes": ["At Ni, Cr, S1 and S2, a coarser mesh of k-points may change the gradient by up to a quarter, or by 0.04 × 10²¹ V/m² where it is small.", "At Mg the asymmetry comes out as 0.00, with Vzz along c (towards a neighbouring S), and 25Mg's coupling and highest NQR line as 0.161 and 0.048 MHz. Only Vzz is given as a value, and it shows only that the gradient is near zero, since in a metal so small a one may be mostly the k-mesh's noise."]}, "run_times": {"this_property": ["Our DFT code, r²SCAN single point with electric field gradients, 2 runs (14 atoms, spin-polarised): 22 s (7×7×7 k-mesh) and 35 s (9×9×9 k-mesh) on 16 vCPUs (AMD EPYC)."]}}